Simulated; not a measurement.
{"formula": "ZrTa2Se6", "space_group": "C2/m", "property": "Bader charges", "method": {"name": "r²SCAN+rVV10, with Bader's analysis of the density", "program": "our DFT code", "known_error": "In our tests on over 100 crystals, our DFT code's and VASP's mean charges of an element differed by 0.01 e in the median, and by about 0.3 e at most, in perchlorates, where our DFT code's match a calculation with all the electrons."}, "notes": ["Sites are numbered by element in the order of the structure's list, and are given only where an element's atoms differ by 0.05 e or more.", "A Bader charge is not an oxidation state: in a salt it's usually smaller, and in an alloy it also counts how the atoms share the space.", "Our own script averages the atoms' charges, and gives any maximum of the density on a bond between two like atoms of a non-metal or metalloid to those atoms.", "Electrons between the atoms, as in an electride, count as an atom's unless the density has a maximum there.", "The values leave out spin–orbit coupling."], "structure": {"cell": {"a": 13.99, "b": 3.573, "c": 8.804, "beta": 108.79}, "sites": [["Zr", "2a", 0, 0, 0], ["Ta", "4i", 0.33, 0, 0.6612], ["Se", "4i", 0.0305, 0, 0.3168], ["Se", "4i", 0.3088, 0, 0.3584], ["Se", "4i", 0.3534, 0, 0.9674]], "relaxed_in": "r²SCAN+rVV10", "starting_structure": "a calculated one, made by putting other elements into a structure from the Materials Project or the Crystallography Open Database and relaxing it with the learned potential PET-OMat"}, "values": {"mean_charges_e": {"Zr": 1.92, "Ta": 1.76, "Se": -0.91}, "charges_of_unlike_sites_e": {"Se1": -0.91, "Se2": -0.86, "Se3": -0.95}, "mean_basin_volumes_Å3": {"Zr": 13.1, "Ta": 13.7, "Se": 28.0}}, "ground_state": {"method": "r²SCAN+rVV10", "program": "our DFT code", "energy_above_hull_meV_per_atom": 41, "magnetic_order": "none"}, "run_times": {"this_property": ["Our DFT code, r²SCAN+rVV10 single point with Bader charges (9 atoms, 480 k-points): 20 s on 16 vCPUs (AMD EPYC)."]}}